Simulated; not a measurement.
{"material": "amorphous Sc₀.₆Y₀.₄O₁.₅ on 4H-SiC", "family": "amorphous insulators on GaN and silicon carbide", "design": {"channel": "4H-SiC", "host": "Sc", "guest": "Y", "share": 0.4, "nitrogen": 0}, "what": "one cell of amorphous Sc₀.₆Y₀.₄O₁.₅", "formula": "Sc24Y16O60", "method": "Quenched from the melt with the learned potential PET-MAD, which also gave the vibrations, and relaxed with its cell in r²SCAN (our DFT code). The gap with vibrations is from one snapshot, so its difference from the gap at rest is noisy. A gap is at Γ. It passes over one filled level for every 20 anions, and up to as many empty ones that are spread over fewer than ten atoms. The optical permittivity is from r²SCAN in VASP.", "check_against_measurements": {"summary": "Barriers for holes were compared with 18 photoemission values from three groups, mostly of simple oxides on GaN. A change of insulator within one group's values was 0.63 eV off, against 1.03 eV for predicting no change, but among the metal oxides alone it was hardly better than predicting no change. Barriers for electrons failed the same check (1.6 eV off, no better than no change), and oxynitrides, the interface's own dipole and the other properties are unchecked.", "properties": {"barrier for holes": {"bar": "missed, with an error in a change of 0.63 eV, where 0.5 was allowed and predicting no change gives 1.03", "least_change_taken_as_resolved": "0.65 eV"}}, "failed": {"barrier for electrons": "an error in a change of 1.63 eV, against a bar of 0.50 and 1.60 for predicting no change"}}, "known_limit": "Against 12 measured cases on GaN and SiC, ten of this method's conduction edges were within about 0.8 eV, as often high as low. MgO's was about 3 eV too low, and that of an oxide of Al and Ti 1.5 eV too high. So a change in the barrier for electrons between insulators was no better than predicting none.", "caveats": ["By our own rule, a cell is partly crystallised if its cations' strongest Bragg peak is over half a perfect crystal's. Glassy ones have 0.15 to 0.4 of it, and some lie between.", "The hybrid's gaps of these glasses can miss those of real films by about 2 eV either way. Silica's is 9.9 eV against a measured 8.9 (Afanas'ev and Stesmans, 2000), and MgO's barriers on GaN are 2.3 eV for holes and 0.1 for electrons, against a measured 1.2 and 2.8 (Supardan and colleagues, 2019)."], "quench_ps": 13.8, "partly_crystallised": false, "density_g_cm3": 4.3, "optical_permittivity_zz": 4.082, "gap_ev": {"r2scan": 4.316, "hse06": 5.419, "dielectric_dependent_pbe0": 6.133, "dielectric_dependent_pbe0_with_vibrations": 6.01}, "cations": {"Sc": {"anions_around": 5.625, "median_bond_angstrom": 2.098}, "Y": {"anions_around": 6.812, "median_bond_angstrom": 2.327}}, "largest_force_left_ev_angstrom": 0.058, "structure_from_learned_potential": {"lattice_angstrom": [[11.081, 0.0, 0.0], [0.0, 11.081, 0.0], [0.0, 0.0, 11.081]], "sites_fractional": [["O", 0.1169, 0.4078, 0.2941], ["Sc", 0.4245, 0.7006, 0.727], ["Sc", 0.1336, 0.8053, 0.8186], ["O", 0.5976, 0.4219, 0.911], ["Sc", 0.217, 0.5704, 0.2795], ["O", 0.8556, 0.3854, 0.349], ["Y", 0.7016, 0.8031, 0.7258], ["Sc", 0.5265, 0.8811, 0.4699], ["O", 0.7675, 0.9366, 0.8677], ["Y", 0.8989, 0.7999, 0.968], ["Sc", 0.319, 0.0169, 0.6813], ["O", 0.4463, 0.9479, 0.3206], ["O", 0.1258, 0.6553, 0.1461], ["O", 0.9109, 0.0707, 0.6471], ["O", 0.573, 0.6513, 0.1059], ["Sc", 0.8813, 0.202, 0.3223], ["O", 0.4236, 0.0353, 0.541], ["O", 0.4057, 0.7671, 0.5374], ["Sc", 0.6538, 0.3564, 0.7502], ["O", 0.2759, 0.1975, 0.0693], ["O", 0.3611, 0.6995, 0.2348], ["Sc", 0.236, 0.3269, 0.4204], ["O", 0.1423, 0.6612, 0.423], ["O", 0.6596, 0.9707, 0.565], ["O", 0.7651, 0.1677, 0.9403], ["O", 0.7697, 0.198, 0.4744], ["O", 0.0378, 0.6783, 0.8989], ["O", 0.3433, 0.4696, 0.3677], ["O", 0.5839, 0.6409, 0.6468], ["Sc", 0.0214, 0.9858, 0.2785], ["Y", 0.1872, 0.5457, 0.9704], ["Y", 0.65, 0.3422, 0.3287], ["O", 0.1989, 0.1497, 0.7295], ["O", 0.2009, 0.8892, 0.9813], ["O", 0.3183, 0.4763, 0.118], ["O", 0.8311, 0.3528, 0.7551], ["Y", 0.792, 0.0507, 0.1104], ["O", 0.6327, 0.7783, 0.3595], ["Sc", 0.2895, 0.013, 0.4031], ["Y", 0.452, 0.4917, 0.5297], ["O", 0.526, 0.8416, 0.8116], ["O", 0.3187, 0.6869, 0.8948], ["O", 0.5358, 0.1723, 0.0351], ["Y", 0.5846, 0.0562, 0.8795], ["Sc", 0.1369, 0.2774, 0.1636], ["O", 0.8144, 0.018, 0.3077], ["Y", 0.7126, 0.6193, 0.4828], ["Sc", 0.9508, 0.5961, 0.7493], ["Sc", 0.4702, 0.5426, 0.2151], ["O", 0.8863, 0.5482, 0.582], ["Sc", 0.0741, 0.1148, 0.5872], ["Y", 0.9338, 0.5103, 0.1979], ["O", 0.0515, 0.4553, 0.8034], ["Sc", 0.8348, 0.9864, 0.4936], ["O", 0.9355, 0.9086, 0.128], ["O", 0.2618, 0.1771, 0.323], ["Y", 0.5797, 0.1623, 0.5407], ["Y", 0.1809, 0.0856, 0.9269], ["O", 0.0011, 0.1013, 0.4234], ["O", 0.5605, 0.3929, 0.1542], ["O", 0.1923, 0.9308, 0.2693], ["O", 0.7492, 0.2267, 0.1921], ["Y", 0.8856, 0.3526, 0.5588], ["Sc", 0.9436, 0.35, 0.9139], ["O", 0.1887, 0.9779, 0.5473], ["O", 0.8317, 0.6659, 0.1018], ["Sc", 0.8917, 0.0711, 0.8237], ["O", 0.0131, 0.1879, 0.9008], ["Sc", 0.6827, 0.3013, 0.0418], ["Sc", 0.9711, 0.7061, 0.4855], ["Y", 0.4143, 0.3456, 0.0054], ["Sc", 0.7021, 0.579, 0.9992], ["Sc", 0.5242, 0.8126, 0.1949], ["Sc", 0.231, 0.7246, 0.5628], ["O", 0.7906, 0.6638, 0.8469], ["O", 0.5234, 0.1992, 0.3495], ["O", 0.6275, 0.3826, 0.5682], ["O", 0.9543, 0.861, 0.3944], ["Sc", 0.3768, 0.8613, 0.922], ["O", 0.3774, 0.0376, 0.8582], ["O", 0.3474, 0.3274, 0.567], ["Y", 0.8056, 0.8022, 0.2559], ["O", 0.004, 0.1558, 0.1843], ["O", 0.814, 0.7836, 0.5669], ["O", 0.0552, 0.4029, 0.0566], ["O", 0.2861, 0.8421, 0.7268], ["Sc", 0.2385, 0.8101, 0.1488], ["O", 0.5863, 0.1902, 0.7408], ["O", 0.8142, 0.433, 0.0369], ["O", 0.4089, 0.9085, 0.0917], ["O", 0.5788, 0.5258, 0.3696], ["Y", 0.2127, 0.3628, 0.708], ["O", 0.2955, 0.4039, 0.8726], ["O", 0.3067, 0.5759, 0.6466], ["Y", 0.432, 0.1092, 0.1945], ["O", 0.0175, 0.9407, 0.8491], ["O", 0.0649, 0.718, 0.6588], ["O", 0.085, 0.3027, 0.5529], ["O", 0.8663, 0.6358, 0.3484], ["O", 0.6684, 0.9032, 0.1265]]}, "structure_after_r2scan": {"lattice_angstrom": [[10.996, -0.245, 0.07], [-0.245, 10.774, -0.037], [0.07, -0.037, 11.289]], "sites_fractional": [["O", 0.0996, 0.4164, 0.3], ["Sc", 0.4179, 0.6722, 0.7456], ["Sc", 0.1343, 0.7934, 0.8143], ["O", 0.5956, 0.422, 0.9234], ["Sc", 0.2058, 0.5848, 0.2876], ["O", 0.8298, 0.4026, 0.3482], ["Y", 0.6972, 0.7831, 0.7271], ["Sc", 0.5367, 0.8656, 0.4651], ["O", 0.7669, 0.9326, 0.8545], ["Y", 0.9011, 0.7995, 0.971], ["Sc", 0.315, 0.0179, 0.677], ["O", 0.4545, 0.9349, 0.3205], ["O", 0.1178, 0.6568, 0.1477], ["O", 0.906, 0.1086, 0.6447], ["O", 0.5635, 0.6391, 0.1079], ["Sc", 0.8859, 0.2255, 0.3129], ["O", 0.4367, 0.017, 0.55], ["O", 0.4382, 0.7269, 0.5496], ["Sc", 0.6418, 0.4005, 0.7479], ["O", 0.2747, 0.1891, 0.0646], ["O", 0.3547, 0.6976, 0.2257], ["Sc", 0.2199, 0.3401, 0.4257], ["O", 0.148, 0.6873, 0.4249], ["O", 0.6691, 0.9669, 0.5622], ["O", 0.769, 0.1734, 0.937], ["O", 0.7608, 0.1935, 0.46], ["O", 0.0294, 0.6701, 0.8993], ["O", 0.3301, 0.4881, 0.376], ["O", 0.5627, 0.5721, 0.7033], ["Sc", 0.04, 0.0092, 0.2888], ["Y", 0.1773, 0.541, 0.9745], ["Y", 0.6318, 0.322, 0.3244], ["O", 0.1926, 0.1502, 0.7324], ["O", 0.2009, 0.8873, 0.9781], ["O", 0.2979, 0.453, 0.126], ["O", 0.8244, 0.3933, 0.7617], ["Y", 0.8193, 0.0588, 0.1054], ["O", 0.6394, 0.7721, 0.3469], ["Sc", 0.3273, 0.048, 0.4027], ["Y", 0.4557, 0.4956, 0.5292], ["O", 0.5224, 0.8259, 0.812], ["O", 0.3041, 0.6874, 0.8908], ["O", 0.5307, 0.1632, 0.0228], ["Y", 0.5919, 0.0619, 0.867], ["Sc", 0.1547, 0.2943, 0.1679], ["O", 0.8281, 0.0277, 0.2998], ["Y", 0.7419, 0.577, 0.4562], ["Sc", 0.9406, 0.574, 0.7489], ["Sc", 0.456, 0.5316, 0.2211], ["O", 0.9087, 0.5308, 0.5721], ["Sc", 0.0804, 0.1257, 0.5839], ["Y", 0.9341, 0.5193, 0.1919], ["O", 0.0541, 0.4464, 0.8141], ["Sc", 0.8327, 0.0168, 0.4831], ["O", 0.959, 0.9131, 0.1317], ["O", 0.2508, 0.2019, 0.3156], ["Y", 0.5808, 0.1632, 0.5515], ["Y", 0.175, 0.0828, 0.9232], ["O", 0.9982, 0.1362, 0.4246], ["O", 0.539, 0.3711, 0.1592], ["O", 0.215, 0.9603, 0.2585], ["O", 0.745, 0.2248, 0.1891], ["Y", 0.8779, 0.3331, 0.573], ["Sc", 0.9346, 0.3447, 0.9233], ["O", 0.2015, 0.0064, 0.5287], ["O", 0.8286, 0.6707, 0.106], ["Sc", 0.895, 0.0663, 0.8157], ["O", 0.0061, 0.1795, 0.9119], ["Sc", 0.675, 0.2966, 0.0416], ["Sc", 0.9761, 0.7176, 0.4963], ["Y", 0.4106, 0.342, 0.001], ["Sc", 0.6977, 0.5779, 0.0031], ["Sc", 0.5353, 0.8096, 0.1915], ["Sc", 0.2442, 0.7164, 0.5672], ["O", 0.7862, 0.6586, 0.8519], ["O", 0.4943, 0.177, 0.3622], ["O", 0.6427, 0.385, 0.5562], ["O", 0.9554, 0.8852, 0.4174], ["Sc", 0.3767, 0.8646, 0.9187], ["O", 0.379, 0.038, 0.8484], ["O", 0.3467, 0.321, 0.5607], ["Y", 0.8181, 0.8134, 0.2592], ["O", 0.007, 0.1674, 0.1858], ["O", 0.7971, 0.7377, 0.5713], ["O", 0.0478, 0.4004, 0.0596], ["O", 0.2852, 0.8368, 0.7124], ["Sc", 0.2375, 0.8198, 0.1484], ["O", 0.5901, 0.2109, 0.7409], ["O", 0.8098, 0.4341, 0.0406], ["O", 0.4158, 0.9065, 0.0864], ["O", 0.5719, 0.5127, 0.363], ["Y", 0.2164, 0.369, 0.7111], ["O", 0.3003, 0.4144, 0.8739], ["O", 0.2919, 0.5606, 0.6484], ["Y", 0.4201, 0.096, 0.1739], ["O", 0.0203, 0.936, 0.8378], ["O", 0.0675, 0.712, 0.6602], ["O", 0.0859, 0.3147, 0.5644], ["O", 0.8901, 0.6481, 0.3442], ["O", 0.6883, 0.9008, 0.1213]]}, "run_times": ["r²SCAN and HSE06 on the channel's crystal in our DFT code (8 atoms): 8 s on 16 vCPUs (Intel Xeon).", "melt, quench and vibrations of the glass with PET-MAD, 6 runs (100 atoms): 2,386 to 2,491 s each on 4 vCPUs (AMD EPYC).", "r²SCAN relaxation of the glass in our DFT code, 6 runs (100 atoms): 140 to 402 s each on 16 vCPUs (AMD EPYC, Intel Xeon).", "levels of the glass in our DFT code, once with HSE06 and twice with dielectric-dependent PBE0, 6 runs (100 atoms): 221 to 456 s each on 16 vCPUs (AMD EPYC, Intel Xeon).", "melt and quench of the insulator on the channel with PET-MAD, 10 runs (280 atoms): 610 to 1,450 s each on 16 vCPUs (AMD EPYC, Intel Xeon).", "r²SCAN relaxation of the stack in our DFT code, 10 runs (376 atoms): 204 to 791 s each on 16 vCPUs (AMD EPYC, Intel Xeon)."]}